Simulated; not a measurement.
{"formula": "CeCoSi2", "space_group": "Cmcm", "property": "electric field gradients and quadrupole couplings", "method": {"name": "r²SCAN", "program": "dft", "known_error": "In our tests on 74 crystals, none a known magnet or with a U, 83 quadrupole couplings lay typically 10% from the measured ones, but small ones can be far off, and in four salts with nearly degenerate d orbitals Fe's Mössbauer splittings were mostly 1.6 to 3 times too large."}, "notes": ["The gradients are for atoms at rest. Vzz is the tensor's principal value of largest size. A coupling is the size of eQVzz/h, for the isotope's tabulated quadrupole moment Q (Stone, IAEA, INDC(NDS)-0833, 2021). A site's number counts its element's sites in the structure's order.", "Spin–orbit coupling is left out, which can move the gradients at and beside Ce. In our tests it moved some heavy elements' by next to nothing, and Bi's in Bi₂Se₃ by over half.", "The gradients are those of the magnetic state, whose order, uneven filling of the orbitals or slight distortion can give a site a gradient or an asymmetry that the structure's symmetry forbids. Where it makes a site's atoms differ, the largest is given. An NQR line leaves out the hyperfine field of that order, which would split it.", "The remaining notes are on the crystal's structure and ground state.", "r²SCAN leaves the 4f electron of trivalent Ce at the Fermi level, which can make an insulator a metal. A partly filled 4f shell has several states in r²SCAN, and a calculation can end in one that is up to 0.1 eV per atom above the lowest."], "caution": "Some of these results are doubtful; see the notes after them.", "values": {"sites": {"Ce": {"Vzz_1e21_V_per_m2": null}, "Co": {"Vzz_1e21_V_per_m2": -1.14, "asymmetry": 0.37, "Vzz_axis": "along b (towards a neighbouring Si)", "isotope": "59Co", "quadrupole_coupling_size_MHz": 11.6, "highest_NQR_line_MHz": 2.44}, "Si1": {"Vzz_1e21_V_per_m2": 2.6, "asymmetry": 0.42}, "Si2": {"Vzz_1e21_V_per_m2": -3.35, "asymmetry": 0.15}}}, "structure": {"cell": {"a": 4.051, "b": 16.366, "c": 4.006}, "sites": [["Ce", "4c", 0, 0.1098, 0.25], ["Co", "4c", 0, 0.3214, 0.25], ["Si", "4c", 0, 0.4589, 0.25], ["Si", "4c", 0, 0.7503, 0.25]], "relaxed_in": "r²SCAN", "starting_structure": "a calculated one from the Materials Project"}, "ground_state": {"method": "r²SCAN", "program": "dft", "energy_above_hull_meV_per_atom": 0, "magnetic_order": "antiferromagnetic", "kind_of_order_is_decided_in_this_method": false}, "notes_on_the_results": {"notes": ["In 10²¹ V/m², Vzz comes out as +4.45 (asymmetry 0.87) at Ce. That isn't given as a value, since the f shell may be partly filled, and this calculation can't be relied on for which of its orbitals are filled.", "By Löwdin's projections, Co's d orbitals hold 8.01 electrons, and dxy + dx²−y² − (dxz + dyz)/2 − dz² is −0.05, with z along the axis of Vzz. These counts move charge from anions to cations, so they compare only between sites with like neighbours, and to about 0.03 electron. A positive imbalance makes Vzz more positive, but uneven p orbitals, which aren't counted, often outweigh it.", "At Si1 and Si2, a coarser mesh of k-points may change the gradient by up to a quarter, or by 0.04 × 10²¹ V/m² where it is small.", "Where the asymmetry is near 1, Vzz's sign and axis say little.", "The remaining notes are on the crystal's structure and ground state.", "The magnetic order is undecided, since the lowest states are too close to rank with confidence. DFT often gives a metal weak moments that the real one lacks, so this one's may not be real."]}, "run_times": {"this_property": ["r²SCAN single point with electric field gradients, 2 runs (16 atoms, spin-polarised): 61 s (324 k-points) and 2.3 min (720 k-points) on 16 vCPUs (AMD EPYC).", "r²SCAN single point (16 atoms, 336 k-points, spin-polarised): 74 s on 16 vCPUs (AMD EPYC).", "Together these used 73 vCPU-minutes."]}}